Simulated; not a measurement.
{"formula": "Ta2Co21B6", "space_group": "Fm-3m", "property": "orbital make-up of the electronic states", "method": {"name": "r²SCAN, with Löwdin's projections of the states", "program": "our DFT code", "known_error": "In our tests on 61 crystals, our DFT code and VASP agreed within 0.05 eV on a centre and 1 point on a share nine times in ten, but another choice of orbitals often changes a share by 10 to 60% of itself, and typically moves a centre by 0.1 eV, or by 0.3 for an early metal's d and 0.7 for a metal's p."}, "notes": ["Our DFT code projects the states on free atoms' orbitals, made orthogonal by Löwdin's method, and our own script averages over energy, so counts and shares are approximate.", "A shell's centre is the mean energy of the middle 80% of its filled states, over all its element's atoms, and its marks are the means around their 10% and 90% points. Its count includes its share of the bonds, so a formally empty shell has one too.", "Energies are from the Fermi level, and states are counted down to −12 eV, or −17 for Ta 5d and B 2p. A shell may have gaps between its marks, so its centre is a mean and needn't be a level. Weight in a distant band can pull a mark far out, and the centre too.", "Densities of states are of both spins, and are converged to about 5%, except beside narrow peaks and in dips. Those at the Fermi level are averaged over about 0.1 eV, so beside a steep edge they take in its tail.", "The rest of the states lies in shells that aren't named, such as most elements' outer s, or in no orbital, as between the atoms. Most metals' empty p shells aren't projected on, so their neighbours' counts and shares take in part of that weight.", "These states are calculated without spin–orbit coupling, which would split Ta 5d.", "The remaining notes are on the crystal's structure and ground state.", "r²SCAN puts the magnetic metals Cr, Fe and Co too low in energy beside many of their compounds, so one that has been made can seem unstable, most of all where that element is among its competing phases.", "r²SCAN can give a metal moments that are too large, or that the real one lacks, and can choose the wrong order."], "values": {"filled_shells": {"Ta 5d": {"electrons_per_atom": 4.0, "centre_eV": -3.25, "lower_mark_eV": -5.5, "upper_mark_eV": -1.2}, "Co 3d": {"electrons_per_atom": 7.8, "centre_eV": -2.57, "lower_mark_eV": -4.9, "upper_mark_eV": -0.7}, "B 2p": {"electrons_per_atom": 2.9, "centre_eV": -4.66, "lower_mark_eV": -6.8, "upper_mark_eV": -1.9}}, "states_at_the_fermi_level_per_eV_per_atom": 0.72, "mean_states_per_eV_per_atom_in_ranges_from_the_fermi_level": {"−1.5 to 0 eV": 1.04, "−0.3 to 0 eV": 0.75, "0 to 0.3 eV": 0.84, "0 to 1.5 eV": 0.7}, "shares_at_the_fermi_level_percent": {"Co 3d": 82, "B 2p": 5, "Ta 5d": 3, "the rest": 10}, "states_at_the_fermi_level_per_eV_per_atom_of_its_element": {"Ta 5d": 0.36, "Co 3d": 0.81, "B 2p": 0.17}}, "structure": {"cell": {"a": 10.45}, "sites": [["Ta", "8c", 0.25, 0.25, 0.25], ["Co", "4a", 0, 0, 0], ["Co", "32f", 0.3836, 0.3836, 0.3836], ["Co", "48h", 0, 0.1714, 0.1714], ["B", "24e", 0.2745, 0, 0]], "relaxed_in": "r²SCAN", "starting_structure": "a calculated one from the Materials Project"}, "ground_state": {"method": "r²SCAN", "program": "our DFT code", "energy_above_hull_meV_per_atom": 10, "magnetic_order": "ferromagnetic"}, "notes_on_the_results": {"notes": ["Within 1.5 eV of the Fermi level the density of states, per eV and atom and averaged over about 0.1 eV, is highest (1.57) at the lower end of that range. Within 1.5 eV of the Fermi level it is lowest (0.42) at +0.45 eV."]}, "run_times": {"this_property": ["Our DFT code, r²SCAN single point with density of states (29 atoms, 6×6×6 k-mesh, 11×11×11 k-mesh for the density of states, spin-polarised): 85 s on 16 vCPUs (AMD EPYC)."]}}